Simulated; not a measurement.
{"formula": "Ag2IrF6", "space_group": "P4_2/mnm", "property": "band gap", "method": {"name": "HSE06, without phonons or spin–orbit coupling", "program": "The DFT code (and the DFT code for the ground state's spin–orbit coupling)", "known_error": "In our one test on a magnet of a 4d or 5d metal HSE06's gap was about 2 eV wider than the measured one, and in 44 magnetic insulators of 3d metals it missed by 0.7 eV on average."}, "notes": ["Whether the gap is direct is judged in the zone of the magnetic cell, which is twice as large as the crystal's primitive cell and folds its bands.", "Spin–orbit coupling, which is left out, may change this gap.", "An atomic sphere holds only a third to three quarters of a 4d or 5d ion's spin.", "The remaining notes are on the crystal's structure and ground state.", "The magnetic orders were compared without spin–orbit coupling, which is strong on Ir, and can change which is lowest.", "r²SCAN can choose the wrong magnetic order, or give one to a crystal that really has none."], "caution": "The crystal's structure or ground state is in some doubt; see the notes after the results.", "structure": {"cell": {"a": 5.146, "c": 10.644}, "sites": [["Ag", "4e", 0, 0, 0.3366], ["Ir", "2a", 0, 0, 0], ["F", "4f", 0.2659, 0.2659, 0], ["F", "8j", 0.3227, 0.3227, 0.3611]], "relaxed_in": "r²SCAN", "starting_structure": "a calculated one from the Open Quantum Materials Database"}, "values": {"band_gap_eV": 1.75, "gap_type": "indirect", "least_direct_gap_eV": 1.82, "band_gap_with_spin_orbit_eV": null, "sizes_of_the_largest_moments_within_atomic_spheres_μB": {"Ir": 0.54}}, "ground_state": {"method": "r²SCAN", "program": "The DFT code, and the DFT code for spin–orbit coupling, in r²SCAN's locally collinear form", "energy_above_hull_meV_per_atom": 0, "band_gap_eV": 0.3, "band_gap_with_spin_orbit_eV": 0.53, "magnetic_order": "antiferromagnetic", "kind_of_order_is_decided_in_this_method": false}, "notes_on_the_results": {"notes": ["HSE06 with spin–orbit coupling isn't set up here for magnets. The change that the coupling makes in r²SCAN would leave a gap of 1.98 eV, but what it does to this partly filled shell there needn't hold in HSE06.", "The remaining notes are on the crystal's structure and ground state.", "The magnetic order is undecided, since the lowest states are too close to rank with confidence.", "The gap depends on the order: in r²SCAN and on the same k-points, another state, with a net moment of 1.0 μB per formula unit, has a gap that is 0.11 eV narrower.", "Spin–orbit coupling takes the ground state's largest spin moment from 0.49 to 0.08 μB.", "The two runs' gaps are 0.56 eV with the coupling and 0.33 eV without it, and the gap that is given adds that change to the ground state's own.", "With spin–orbit coupling, Ir's spin density can point many ways within each atom, and r²SCAN has no unique form for that. The run with it takes the locally collinear form, which follows the spin's direction at each point. The gap and Ir's spin can depend strongly on that choice, and on the code. The projected form, which is the DFT code's default and takes only the spin along one axis, tends to give narrower gaps, and the multicollinear form wider ones. None is known to be the most accurate."]}, "run_times": {"this_property": ["HSE06 single point with band energies (36 atoms, 12 k-points, bands at 5 k-points, spin-polarised): 2.1 min on 32 vCPUs (AMD EPYC)."]}}